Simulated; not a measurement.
{"formula": "Cs2PbI3Cl", "space_group": "Immm", "property": "refractive index and optical absorption", "method": {"name": "r²SCAN with spin–orbit coupling, by independent particles, with the shift that would give HSE06's gap without the coupling, and without excitons, local fields or phonons", "program": "dft", "known_error": "In our tests it missed 15 measured gaps of compounds of Tl, Pb or Bi by 0.4 eV on average, mostly too low, and eight refractive indices were 4% too high."}, "notes": ["Each transition is smeared by 0.1 eV, which limits how well an onset is placed.", "If this is a halide perovskite, its gap with the coupling is far too narrow: in our tests by 0.5 eV with germanium, and in static cubic cells by 1.1 to 2.1 with tin and 1.5 with lead.", "The remaining notes are on the crystal's structure and ground state.", "Without spin–orbit coupling, the gap in r²SCAN+rVV10 of a halide of Tl or Pb is typically about 10% too narrow.", "With spin–orbit coupling a gap in r²SCAN+rVV10 is usually too narrow, so it needn't be nearer the real one than the gap without."], "caution": "Some of these results are doubtful; see the notes after them.", "values": {"refractive_index_at_long_wavelengths": 2.06, "electronic_permittivity": 4.23, "refractive_index_at_589_nm": 2.12, "refractive_index_at_589_nm_by_polarisation": {"along a": 1.92, "along b": 2.3, "along c": 2.18}, "birefringence_at_long_wavelengths": 0.296, "birefringence_at_589_nm": 0.379, "abbe_number": null, "onset_of_direct_absorption_at_1_per_μm_eV": 1.75, "onset_above_band_gap_eV": 0.0, "onset_of_direct_absorption_at_10_per_μm_eV": 2.77, "direct_absorption_at_589_nm_per_μm": 5.7, "efficiency_of_an_ideal_solar_cell_0.5_μm_thick_by_direct_absorption_percent": 27.8}, "structure": {"cell": {"a": 5.626, "b": 6.191, "c": 19.344}, "sites": [["Cs", "4i", 0, 0, 0.3616], ["Pb", "2a", 0, 0, 0], ["I", "2d", 0.5, 0, 0.5], ["I", "4i", 0, 0, 0.1662], ["Cl", "2b", 0, 0.5, 0.5]], "relaxed_in": "r²SCAN+rVV10", "starting_structure": "a calculated one from the Alexandria database"}, "ground_state": {"method": "r²SCAN+rVV10", "program": "dft", "energy_above_hull_meV_per_atom": 40, "magnetic_order": "none"}, "notes_on_the_results": {"notes": ["Every transition is moved up by 0.27 eV, which without the coupling would make the least direct gap 2.51 eV, as in HSE06. The coupling narrows r²SCAN's least direct gap by 0.76 eV, to 1.48 eV, which the shift makes 1.75 eV. It narrows r²SCAN's band gap by 0.76 eV, and the same change turns the 2.51 eV in HSE06 into 1.75 eV.", "The absorption at 589 nm is rough: near that height above the edge, a sum on this k-mesh without the coupling is up to 20% off the converged absorption. The absorption that is given below without the coupling is the converged one.", "Some polarisation reaches 1 per μm at 1.75 eV, and at 2.32 eV all of them do, a spread of 0.56 eV. By axis, it is first reached at 1.75 eV along a, 1.75 eV along b and 2.32 eV along c.", "Up to 9 eV, the mean ε₂, smoothed by 0.1 eV, has peaks of 2.5 at 3.6 eV, 3.4 at 4.5 eV and 3.7 at 7.3 eV.", "Light of 589 nm lies above the direct gap, so the index there is the real part of a complex one, which we haven't tested and which can change fast with the wavelength. The mean index doesn't rise from 656 nm to 486, where it is 2.28 and 2.21, so it has no Abbe number.", "Sunlight (AM1.5G) offers 20.9 mA/cm² above the band gap of 1.75 eV, of which a film 500 nm thick on a mirror, with no reflection at its front, absorbs 20.7. With only the radiative loss of a perfect absorber with that gap, a film's efficiency would be 27.8%.", "Without the coupling, by the same functional and shift, absorption would reach 1 per μm at 2.51 eV, which is at its band gap of 2.51 eV; the spread between polarisations would be 1.00 eV; the index at 589 nm would be 2.15; a film's efficiency would be 12.3%."]}, "run_times": {"this_property": ["r²SCAN single point, 2 runs (7 atoms): 11 s (32 k-points) and 27 s (144 k-points) on 4 vCPUs (Intel Xeon).", "r²SCAN single point with band energies, 2 runs (7 atoms, 32 k-points): 16 s (bands at 16 k-points) and 30 s (bands at 61 k-points) on 4 vCPUs (Intel Xeon).", "HSE06 single point with band energies (7 atoms, 32 k-points, bands at 2 k-points): 18 s on 16 vCPUs (Intel Xeon).", "r²SCAN+SOC single point with band energies (7 atoms, 32 k-points, with a search for the band edges over many further k-points): 26 s on 16 vCPUs (Intel Xeon).", "r²SCAN+SOC single point with independent-particle optics (7 atoms, 72 k-points, 1,944-point k-mesh for the optics, 202 bands): 6.5 min on 16 vCPUs (Intel Xeon).", "r²SCAN single point with independent-particle optics (7 atoms, 72 k-points, 1,944-point k-mesh for the optics, 101 bands): 60 s on 16 vCPUs (Intel Xeon).", "r²SCAN single point with independent-particle optics (7 atoms, 64 k-points, 101 bands, k·p interpolation between the k-points): 62 s on 4 vCPUs (Intel Xeon).", "Together these used 2.4 vCPU-hours."]}}